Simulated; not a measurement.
{"formula": "Cs3Ce2BiTe6", "space_group": "C2/m", "property": "band gap", "method": {"name": "HSE06, without phonons or spin–orbit coupling", "program": "dft", "known_error": "We have no test on such magnets, and in our tests on 44 magnetic insulators of 3d metals HSE06 missed the measured gap by 0.7 eV on average."}, "notes": ["Whether the gap is direct is judged in the zone of the magnetic cell, which is twice as large as the crystal's primitive cell and folds its bands.", "Spin–orbit coupling, which is left out, splits a partly filled f shell, and may change this gap markedly.", "The remaining notes are on the crystal's structure and ground state.", "r²SCAN leaves the 4f electron of trivalent Ce at the Fermi level, which can make an insulator a metal. A partly filled 4f shell has several states in r²SCAN, and a calculation can end in one that is up to 0.1 eV per atom above the lowest.", "r²SCAN+rVV10 can choose the wrong magnetic order, or give one to a crystal that really has none."], "caution": "The crystal's structure or ground state is in some doubt; see the notes after the results.", "structure": {"cell": {"a": 8.072, "b": 13.985, "c": 9.248, "beta": 106.93}, "sites": [["Cs", "2a", 0, 0, 0], ["Cs", "4g", 0, 0.332, 0], ["Ce", "4h", 0, 0.1665, 0.5], ["Bi", "2d", 0, 0.5, 0.5], ["Te", "4i", 0.2362, 0, 0.6966], ["Te", "8j", 0.23, 0.3353, 0.6958]], "relaxed_in": "r²SCAN+rVV10", "starting_structure": "a calculated one from the Alexandria database"}, "values": {"band_gap_eV": 2.7, "gap_type": "indirect", "least_direct_gap_eV": 2.8, "band_gap_with_spin_orbit_eV": null}, "ground_state": {"method": "r²SCAN+rVV10", "program": "dft", "energy_above_hull_meV_per_atom": 6, "band_gap_eV": 1.02, "band_gap_with_spin_orbit_eV": 0.86, "magnetic_order": "antiferromagnetic", "kind_of_order_is_decided_in_this_method": false}, "notes_on_the_results": {"notes": ["HSE06 with spin–orbit coupling isn't set up here for magnets. The change that the coupling makes in r²SCAN+rVV10 would leave a gap of 2.53 eV, but what it does to this partly filled shell there needn't hold in HSE06.", "The remaining notes are on the crystal's structure and ground state.", "The magnetic order is undecided, since the lowest states are too close to rank with confidence.", "The ground state's band edges weren't searched for again with spin–orbit coupling, so its gap with that may be too wide."]}, "run_times": {"this_property": ["HSE06 single point with band energies (24 atoms, 6 k-points, bands at 6 k-points, spin-polarised): 16 min on 32 vCPUs (Intel Xeon)."]}}